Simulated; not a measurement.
{"formula": "TiMo2Se4S2", "space_group": "P3m1", "property": "relaxed structure and formation energy", "method": {"name": "r²SCAN+rVV10", "program": "dft", "known_error": "On layered crystals in our tests, it missed measured formation enthalpies by 0.08 eV per atom and volumes by 1.9% on average. Its competing phases and elements may have used any of our builds. Put on one zero, their energies agreed within 0.13 meV per atom in nine of ten, but about one magnetic run in fifty ended in another state."}, "notes": ["A learned potential took the relaxation's first steps, and DFT finished it. No distortion of lower symmetry was looked for, except any that an order of spins or orbitals brings, so the crystal may be unstable against one.", "The hull is built from a list of measured and predicted phases of these elements, in the same method. Most of those were relaxed by a learned potential and then loosely by DFT, which in a few left the potential's cell as it was.", "In our tests the cohesive energies of 22 transition metals missed by 0.4 eV per atom on average, and a compound carries its elements' errors in proportion.", "A label such as Mo1 counts that element's sites, in the structure's order.", "Our list of phases has no other structure of this formula, so none was compared."], "caution": "Some of these results are doubtful; see the notes after them.", "structure": {"cell": {"a": 3.315, "c": 19.614}, "sites": [["Ti", "1a", 0, 0, 0], ["Mo", "1a", 0, 0, 0.348], ["Mo", "1b", "1/3", "2/3", 0.6791], ["Se", "1a", 0, 0, 0.595], ["Se", "1a", 0, 0, 0.7635], ["Se", "1b", "1/3", "2/3", 0.2637], ["Se", "1b", "1/3", "2/3", 0.4322], ["S", "1b", "1/3", "2/3", 0.0764], ["S", "1b", "1/3", "2/3", 0.9233]], "relaxed_in": "r²SCAN+rVV10", "before_relaxation": {"source": "a calculated one from the Alexandria database", "space_group": "P3m1", "cell": {"a": 3.331, "c": 21.286}, "sites": [["Ti", "1a", 0, 0, 0], ["Mo", "1a", 0, 0, 0.3466], ["Mo", "1b", "1/3", "2/3", 0.6798], ["Se", "1a", 0, 0, 0.6014], ["Se", "1a", 0, 0, 0.7584], ["Se", "1b", "1/3", "2/3", 0.2681], ["Se", "1b", "1/3", "2/3", 0.4251], ["S", "1b", "1/3", "2/3", 0.0709], ["S", "1b", "1/3", "2/3", 0.929]]}}, "values": {"formation_energy_eV_per_atom": -0.947, "energy_above_hull_meV_per_atom": 70, "cohesive_energy_eV_per_atom": 4.71, "band_gap_eV": 0.0, "states_at_fermi_level_per_eV_per_atom": 0.19, "unenhanced_sommerfeld_coefficient_mJ_per_K2_per_mol_of_atoms": 0.44, "density_g_per_cm3": 5.51, "volume_Å3_per_atom": 20.74, "magnetic_order": "none", "dimensions_of_bonding": 2, "is_polar": true, "nearest_neighbours_Å": {"Ti–S": 2.43, "Mo–Se": 2.53}, "neighbours": {"Ti": "6 S at 2.43 Å and 6 Ti at 3.31 Å [TiS₆ trigonal prism]", "Mo1 and Mo2": "6 Se at 2.53 Å and 6 Mo at 3.31 Å [MoSe₆ trigonal prism]", "Se1, Se2, Se3 and Se4": "3 Mo at 2.53 Å", "S1 and S2": "3 Ti at 2.43 Å"}, "lowest_mixture_of_other_formulas": [{"formula": "Mo3Se4S2", "space_group": "Cmcm", "share_of_atoms": 0.5, "formation_energy_eV_per_atom": -0.834, "structure_is_from": "our own calculations"}, {"formula": "TiSe2", "space_group": "P-3m1", "share_of_atoms": 0.333, "formation_energy_eV_per_atom": -1.304, "structure_is_from": "the Materials Project"}, {"formula": "MoS2", "space_group": "P6_3/mmc", "share_of_atoms": 0.167, "formation_energy_eV_per_atom": -0.991, "structure_is_from": "the Materials Project"}], "energy_above_that_mixture_meV_per_atom": 70}, "notes_on_the_results": {"notes": ["The states at the Fermi level are averaged over about 0.1 eV. Its bands overlap so little that this average may be what gives it most of them, so they and the Sommerfeld coefficient are only rough.", "Through its 6 S, Ti shares edges with 6 Ti. Through its 6 Se, each Mo shares edges with 6 Mo.", "The strongest bonds, judged by their lengths, form layers, and the shortest contact between those is Se–S at 3.67 Å.", "The formation energy is relative to ω-Ti (lower in r²SCAN+rVV10 than its usual form), bcc Mo, trigonal Se and orthorhombic S₈.", "No lower state came from starting with parallel spins.", "It has no gap, as the valence and conduction bands overlap, by at least 0.15 eV.", "Its bands, in r²SCAN+rVV10, touch or overlap only slightly, and that functional can close a real gap."]}, "run_times": {"relaxation_and_ground_state": ["The learned potential PET-MAD, first guess at the structure, which DFT may not use (9 atoms): 14 s on 4 vCPUs (AMD EPYC).", "r²SCAN+rVV10 single point, 4 runs (9 atoms): from 13 s (225 k-points, light settings) to 38 s (98 k-points, spin-polarised) on 4 vCPUs (AMD EPYC), summing to 1.8 min.", "r²SCAN+rVV10 relaxation, 2 runs (9 atoms): 17 s (450 k-points, 2 steps) and 21 s (242 k-points, 7 steps) on 16 vCPUs (AMD EPYC).", "r²SCAN+rVV10 single point with band energies, 2 runs (9 atoms, 288 k-points): 16 s (bands at 172 k-points) and 26 s (bands at 428 k-points) on 16 vCPUs (AMD EPYC).", "r²SCAN+rVV10 single point with band energies (9 atoms, 288 k-points, bands at 14 k-points): 21 s on 4 vCPUs (AMD EPYC).", "Together these used 31 vCPU-minutes."]}}